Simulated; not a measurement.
{"formula": "Zr2SnC", "space_group": "P6_3/mmc", "property": "the elastic constants, and the bulk, shear and Young's moduli", "method": {"name": "small strains, starting from the crystal as relaxed in PBE+D3", "program": "our DFT code", "run_in": "PBE+D3", "as_run": ["Our DFT code strained the relaxed crystal, in PBE+D3."], "in_general": "The cell is strained slightly along each independent direction, its atoms are relaxed, and the elastic constants are read from the stresses, in the ground state's own method and magnetic order. The moduli are Hill's means for a dense polycrystal at 0 K. They say how a perfect crystal gives at first, and nothing of when it yields or breaks. Our DFT code, VASP or ABINIT gives the forces and stresses, and our own scripts fit the constants to them. Outside our DFT code they also relax the atoms, and they correct VASP's stress for its cutoff."}, "notes": ["Our DFT code strained the relaxed crystal, in PBE+D3."], "values": {"bulk_modulus_in_GPa": 139, "shear_modulus_in_GPa": 88, "Young's_modulus_in_GPa": 218}, "structure": {"cell": {"a": 3.336, "c": 14.617}, "sites": [["Zr", "4f", "1/3", "2/3", 0.5856], ["Sn", "2c", "1/3", "2/3", 0.25], ["C", "2a", 0, 0, 0]], "relaxed_in": "PBE+D3", "starting_structure": "a calculated one from the Materials Project"}, "notes_on_the_results": {"notes": ["Elastic constants in GPa (atoms relaxed under strains of about 2%, x along a and y in the plane of a and b): C₁₁ = 243, C₁₂ = 66.3, C₁₃ = 98.3, C₃₃ = 246, C₄₄ = 100.", "A polycrystal, by Hill's mean: bulk modulus 139 GPa, shear modulus 88.0 GPa, Young's modulus 218 GPa, Poisson's ratio 0.24."]}, "run_times": {"this_calculation": ["Our DFT code, PBE+D3 relaxation in a fixed cell for the elastic constants, 4 runs (8 atoms, 2,000 k-points): from 14 s (4 steps) to 75 s (5 steps) on 16 vCPUs (Intel Xeon), summing to 2.6 min."]}}